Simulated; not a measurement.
{"formula": "TlCuPO4", "space_group": "C2/c", "property": "pair of antisites", "of": {"defect": "Cu and Tl on each other's sites", "ends_as": "another defect, in which an exchanged atom lies far from the site that it was given", "charge": 0}, "method": {"name": "r²SCAN supercell, relaxed in a fixed cell", "program": "dft", "known_error": "It wasn't checked against measurement; in our tests larger cells changed it by up to 0.52 eV, and may change it by more where the two atoms aren't neighbours or leave their sites."}, "notes": ["Two nearby atoms of unlike elements, from among Cu and Tl, were exchanged in an antiferromagnetic supercell of 140 atoms that repeats every 10.7 Å, and all atoms were relaxed in the fixed cell.", "Only the neutral defect was calculated, though in a crystal with a gap a charged one may cost less.", "The values leave out spin–orbit coupling.", "The remaining notes are on the crystal's structure and ground state.", "r²SCAN can choose the wrong magnetic order, or give one to a crystal that really has none."], "caution": "Some of these results are doubtful; see the notes after them.", "values": {"energy_to_exchange_two_nearby_atoms_eV": 2.54}, "structure": {"cell": {"a": 6.737, "b": 6.938, "c": 17.953, "beta": 93.55}, "sites": [["Tl", "8f", 0.0076, 0.2056, 0.4378], ["Cu", "8f", 0.2484, 0.0755, 0.7494], ["P", "8f", 0.0299, 0.3259, 0.8538], ["O", "8f", 0.0937, 0.1409, 0.6602], ["O", "8f", 0.0944, 0.4888, 0.1616], ["O", "8f", 0.1252, 0.3314, 0.9322], ["O", "8f", 0.1965, 0.3252, 0.7948]], "relaxed_in": "r²SCAN", "starting_structure": "a calculated one from the Materials Project"}, "ground_state": {"method": "r²SCAN", "program": "dft", "energy_above_hull_meV_per_atom": 0, "magnetic_order": "antiferromagnetic"}, "notes_on_the_results": {"notes": ["The cheapest pair is Cu–Tl (4.01 Å), whose exchange takes 2.54 eV.", "The exchanged Tl ends 1.1 Å and the exchanged Cu ends 1.6 Å from the site that it was given, so the energy is that of what the swap turns into, and not of a plain pair of antisites. The distances that shorten by 0.4 Å or more, to under 3.6 Å, are 2 Cu–O from 2.71 to 1.91 Å, 1 Cu–O from 2.59 to 1.95 Å, 1 Cu–Tl from 3.39 to 2.78 Å, 1 Cu–Tl from 4.84 to 3.27 Å, 1 Tl–Tl from 4.12 to 3.52 Å, 1 Cu–P from 3.48 to 2.97 Å and 9 more, which may include new bonds. In all, 1 Cu, 1 Tl and 1 O move by 0.7 to 1.6 Å.", "The exchanged atoms' moments: Cu +0.5 μB, against −0.7 on its own site. Each is counted in a sphere whose size follows the atom's shortest bond, so part of a change can come from that. It has a net moment of 2.00 μB. The crystal's gap in r²SCAN is 1.66 eV, and the swap leaves 1.0 empty states in it, about 0.6 eV above the valence band. Further empty levels lie down to about 0.2 eV under the conduction band, and its filled levels lie up to about 0.3 eV above the valence band.", "A learned potential (PET-OMat) gave DFT its first guesses, and found no other low minimum by pushing the atoms around this pair, leaving aside any in which it goes back. Also relaxed: Cu–Tl (4.17 Å), 0.90 eV higher; Cu–Tl (4.31 Å), 0.94 eV higher; Cu–Tl (4.12 Å), 0.98 eV higher.", "The remaining notes are on the crystal's structure and ground state.", "Without a U, the gap in r²SCAN of a compound with moments on an open d shell can be several times too narrow."]}, "run_times": {"this_property": ["The learned potential PET-OMat, relaxations of a supercell with an antisite pair (140 atoms, 4 defect positions): 5.5 min on 16 vCPUs (Intel Xeon).", "r²SCAN relaxation in a fixed cell, 7 runs (140 atoms, 4 k-points, spin-polarised): from 2.6 min (7 steps) to 5.7 min (9 steps) on 16 vCPUs (AMD EPYC), summing to 27 min.", "r²SCAN single point, 15 runs (spin-polarised): from 30 s (28 atoms, 40 k-points) to 2.6 min (140 atoms, 4 k-points) on 16 vCPUs (AMD EPYC), summing to 28 min.", "r²SCAN single point (28 atoms, 20 k-points, spin-polarised): 49 s on 4 vCPUs (Intel Xeon).", "Together these used 16 vCPU-hours.", "Its runs, timed or not, include those on the perfect crystal."]}}